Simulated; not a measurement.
{"formula": "C6H4F2O", "space_group": "P2_12_12_1", "property": "effective masses", "method": {"name": "r²SCAN+rVV10 without spin–orbit coupling or phonons, as the bare bands' conductivity masses, averaged over each edge's carriers at 300 K", "program": "The DFT code and BoltzTraP2 26.3.1"}, "notes": ["A carrier's mass is the harmonic mean over directions.", "The distance to the next band is the least at one k-point, among the states within 0.1 eV of the edge.", "Values are capped at 50 mₑ. A heavier mass is only rough, and the interpolation's noise can make it far too light.", "Coordinates of k are in the reciprocal axes of the conventional cell.", "The remaining notes are on the crystal's structure and ground state.", "In a crystal of molecules, the gap in r²SCAN+rVV10 was typically 35 to 45% narrower than by G₀W₀ in our tests."], "values": {"electron_mass_mₑ": 4.2, "electron_masses_by_direction_mₑ": {"along a": 2.0, "along b": 5.3, "along c": "over 50"}, "electron_density_of_states_mass_mₑ": 6.7, "effective_density_of_conduction_states_at_300_K_per_cm3": 4.3e+20, "conduction_bottom_at": "zone-boundary point k = (0, 0.5, 0)", "distance_to_the_next_conduction_band_eV": 0.0, "hole_mass_mₑ": 6.4, "hole_masses_by_direction_mₑ": {"along a": 3.6, "along b": 6.3, "along c": 35}, "hole_density_of_states_mass_mₑ": 12, "effective_density_of_valence_states_at_300_K_per_cm3": 1e+21, "valence_top_at": "near k = (0.27, 0.3, 0)", "distance_to_the_next_valence_band_eV": 0.0}, "structure": {"cell": {"a": 4.851, "b": 5.544, "c": 18.692}, "sites": [["C", "4a", 0.0962, 0.1443, 0.0698], ["C", "4a", 0.1046, 0.3311, 0.1188], ["C", "4a", 0.076, 0.8541, 0.3244], ["C", "4a", 0.1047, 0.4673, 0.4205], ["C", "4a", 0.2085, 0.5208, 0.8641], ["C", "4a", 0.2282, 0.3264, 0.8181], ["H", "4a", 0.0402, 0.766, 0.0045], ["H", "4a", 0.0676, 1.0043, 0.2875], ["H", "4a", 0.0545, 0.6589, 0.8561], ["H", "4a", 0.2407, 0.1383, 0.0257], ["O", "4a", 0.1279, 0.2775, 0.4663], ["F", "4a", 0.0474, 0.3126, 0.7638], ["F", "4a", 0.1991, 0.4991, 0.6104]], "relaxed_in": "r²SCAN+rVV10", "starting_structure": "a measured one from the Crystallography Open Database"}, "ground_state": {"method": "r²SCAN+rVV10", "program": "dft", "energy_above_hull_meV_per_atom": 293, "magnetic_order": "none"}, "notes_on_the_results": {"notes": ["Electrons, whose edge lies at the zone-boundary point k = (0, 0.5, 0): 1.98 mₑ along a, 5.26 along b and 78 along c, with a harmonic mean of 4.23. Their density-of-states mass, with all bands and valleys, is 6.69 mₑ. Two bands meet at the edge, to within 5 meV.", "The remaining notes are on the crystal's structure and ground state.", "Its volume ends 9% smaller and its cell's c ends 7% shorter than in the measured structure from which it began. The calculation leaves out thermal and zero-point expansion."], "on_the_method": {"known_error": "We have no test on crystals of molecules or on bands as narrow as its electrons' and holes', whose masses depend strongly on the functional, and whose real carriers often hop as small polarons."}}, "run_times": {"this_property": ["r²SCAN+rVV10 single point with band energies, 7 runs (52 atoms, 18 k-points): from 19 s (bands at 2 k-points) to 2.8 min (bands at 320 k-points) on 16 vCPUs (Intel Xeon), summing to 10 min.", "BoltzTraP2, band interpolation and Boltzmann transport (52 atoms, 16 bands, 295 irreducible k-points): 12 s on 4 vCPUs (Intel Xeon).", "Together these used 2.7 vCPU-hours."]}}